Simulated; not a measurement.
{"formula": "Ba3Sr12Ca", "space_group": "P4/mmm", "property": "Bader charges", "method": {"name": "r²SCAN, with Bader's analysis of the density", "program": "our DFT code", "known_error": "In our tests on over 100 crystals, our DFT code's and VASP's mean charges of an element differed by 0.01 e in the median, and by about 0.3 e at most, in perchlorates, where our DFT code's match a calculation with all the electrons."}, "notes": ["Sites are numbered by element in the order of the structure's list, and are given only where an element's atoms differ by 0.05 e or more.", "A Bader charge is not an oxidation state: in a salt it's usually smaller, and in an alloy it also counts how the atoms share the space.", "Our own script averages the atoms' charges, and gives any maximum of the density on a bond between two like atoms of a non-metal or metalloid to those atoms.", "Electrons between the atoms, as in an electride, count as an atom's unless the density has a maximum there."], "caution": "The crystal's structure or ground state is in some doubt; see the notes after the results.", "structure": {"cell": {"a": 6.092, "c": 25.141}, "sites": [["Ba", "1a", 0, 0, 0], ["Ba", "2g", 0, 0, 0.2561], ["Sr", "1c", 0.5, 0.5, 0], ["Sr", "1d", 0.5, 0.5, 0.5], ["Sr", "2h", 0.5, 0.5, 0.2569], ["Sr", "4i", 0, 0.5, 0.1282], ["Sr", "4i", 0, 0.5, 0.3838], ["Ca", "1b", 0, 0, 0.5]], "relaxed_in": "r²SCAN", "starting_structure": "a calculated one from the Alexandria database"}, "values": {"mean_charges_e": {"Ba": 0.47, "Sr": -0.01, "Ca": -1.29}, "charges_of_unlike_sites_e": {"Sr1": -0.19, "Sr2": 0.2, "Sr3": -0.06, "Sr4": -0.15, "Sr5": 0.15}, "mean_basin_volumes_Å3": {"Ba": 51.9, "Sr": 58.1, "Ca": 80.0}}, "ground_state": {"method": "r²SCAN", "program": "our DFT code", "energy_above_hull_meV_per_atom": 22, "magnetic_order": "ferromagnetic", "kind_of_order_is_decided_in_this_method": false}, "notes_on_the_results": {"notes": ["The remaining notes are on the crystal's structure and ground state.", "The magnetic order is undecided, since a rougher run with opposed spins, which are slight within the atomic spheres, ended near or below parallel spins and wasn't followed up. DFT often gives a metal weak moments that the real one lacks, so this one's may not be real."]}, "run_times": {"this_property": ["Our DFT code, r²SCAN single point with Bader charges, 2 runs (16 atoms, 256 k-points, spin-polarised): 6.0 to 48 min each on 16 vCPUs."]}}